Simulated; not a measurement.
{"formula": "Rb3Sr2NpTe6", "space_group": "C2/m", "property": "orbital make-up of the electronic states", "method": {"name": "r²SCAN+rVV10, with Löwdin's projections of the states", "program": "our DFT code", "known_error": "In our tests on 61 crystals, our DFT code and VASP agreed within 0.05 eV on a centre and 1 point on a share nine times in ten, but another choice of orbitals often changes a share by 10 to 60% of itself, and typically moves a centre by 0.1 eV, or by 0.3 for an early metal's d and 0.7 for a metal's p."}, "notes": ["Our DFT code projects the states on free atoms' orbitals, made orthogonal by Löwdin's method, and our own script averages over energy, so counts and shares are approximate.", "The remaining notes are on the crystal's structure and ground state.", "A partly filled 5f shell has several states in r²SCAN, and a calculation can end in one that is up to 0.1 eV per atom above the lowest, with another gap and another ranking of the magnetic orders.", "The ground state's moments on neptunium are the spins alone, without the orbital moments that spin–orbit coupling brings. The real moments on neptunium, and their order, may be quite different, or they may vanish.", "Spin–orbit coupling, which is left out, splits the 5f bands of neptunium, and may change the band gap markedly.", "r²SCAN+rVV10 can choose the wrong magnetic order, or give one to a crystal that really has none."], "caution": "The crystal's structure or ground state is in some doubt; see the notes after the results.", "structure": {"cell": {"a": 8.078, "b": 13.955, "c": 8.911, "beta": 107.5}, "sites": [["Rb", "2a", 0, 0, 0], ["Rb", "4g", 0, 0.3246, 0], ["Sr", "4h", 0, 0.1654, 0.5], ["Np", "2d", 0, 0.5, 0.5], ["Te", "4i", 0.2664, 0, 0.7123], ["Te", "8j", 0.2223, 0.3461, 0.7086]], "relaxed_in": "r²SCAN+rVV10", "starting_structure": "a calculated one from the Alexandria database"}, "values": {"filled_shells": null, "shares_of_the_band_edges_percent": null}, "ground_state": {"method": "r²SCAN+rVV10", "program": "our DFT code", "energy_above_hull_meV_per_atom": 67, "magnetic_order": "antiferromagnetic"}, "notes_on_the_results": {"notes": ["A run for this analysis departs from the ground state's: the gap between the same k-points is 0.66 eV in place of 0.41. So one of the two isn't converged, or they are in different states. For that reason its figures, which follow, don't count as the crystal's values. Filled states per atom, of the shells that this analysis covers, with their centre, and in brackets their mean energies around the 10% and the 90% mark: Rb 4p, 6.0 electrons at −10.60 eV (−10.77 to −10.23); Np 6d, 2.4 electrons at −2.41 eV (−9.39 to −1.01); Np 5f, 3.9 electrons at −0.76 eV (−1.10 to −0.11); Te 5s, 1.8 electrons at −9.37 eV (−10.08 to −9.15); Te 5p, 4.9 electrons at −0.95 eV (−1.94 to −0.16). Energies are from the valence-band top, and states are counted down to −12 eV, or −17 for Rb 4p, Np 6d, Te 5s and Te 5p. A shell may have gaps between its marks, and a little weight in a distant band can pull either one far out. The d shell of Np is wide enough to take in part of its neighbours' states, so its count can be too high. The highest energy at which Rb 4p holds most of the states is −10.46 eV, and the next band begins 0.40 eV above that. In reality the 5f states of Np are much changed by spin–orbit coupling and by correlation, which are left out, so their figures are only a rough guide.", "A run for this analysis departs from the ground state's: the gap between the same k-points is 0.66 eV in place of 0.41. So one of the two isn't converged, or they are in different states. For that reason its figures, which follow, don't count as the crystal's values. States within 0.3 eV of the valence-band top: 79% Te 5p, 13% Np 5f and 5% Sr 4d. The highest filled state itself is 66% Te 5p, 29% Np 5f, 1% Sr 4d and 1% Np 6d. The d shell of Sr is wide enough to take in part of its neighbours' states, so its share can be too high. States within 0.3 eV of the conduction-band bottom: 59% Te 5p, 34% Np 5f, 3% Sr 4d, 1% Te 5s and 3% in other orbitals. The lowest empty state itself is 58% Te 5p, 37% Np 5f, 2% Sr 4d and 3% in other orbitals. The analysis covers only Sr 4d, Np 6d, Np 5f, Te 5s and Te 5p, so any other shell, such as the s of Rb, Sr and Np, counts among the other orbitals, however large its part. In reality the 5f states of Np are much changed by spin–orbit coupling and by correlation, which are left out, so their figures are only a rough guide.", "The remaining notes are on the crystal's structure and ground state.", "In r²SCAN+rVV10, a gap as narrow as this crystal's is often half the real one, or less."]}, "run_times": {"this_property": ["Our DFT code, r²SCAN+rVV10 single point with density of states, 4 runs (24 atoms, 252-point k-mesh for the density of states, spin-polarised): from 6.0 min (36 k-points) to 14 min (96 k-points) on 16 vCPUs (Intel Xeon), summing to 40 min.", "Of these, the runs added for the analysis of the shells (methods run: r²SCAN+rVV10) used 4.4 vCPU-hours.", "Of these, the runs added for the analysis of the band edges (methods run: r²SCAN+rVV10) used 6.3 vCPU-hours.", "A calculation may also rest on runs that weren't added for it."]}}